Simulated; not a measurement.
{"series": "Ions by the loss of H from MH(iPr), in the gas", "what_changes": "the central atom, M", "about": "These values are gathered from the members' own records, and the series may have further members that aren't given here. A pair of members is compared in the methods that have both. The methods disagree on it if two put it in opposite orders, each by more than any stated margin, and it's otherwise too close to tell if one is within that margin. Signs are counted likewise. A percentage is null where the mean size is within the margin. Agreement between methods doesn't show that they're right.", "quantities": [{"quantity": "the threshold at 0 K of dissociative attachment, with the electron on what is lost, in eV", "methods_and_checks": ["A threshold is the least energy that an electron has to bring for the parts at rest, with no barrier or resonance calculated, and a negative one means that the step gives out energy. Single points in PySCF, in a triple-zeta basis with diffuse functions (quadruple zeta for CCSD(T)), on ωB97X-D3(BJ) structures, with a shared spin–orbit shift and, unless the value is vertical, zero-point energy. A member may never have been made. Each ion has the lowest form that any start reached. Other isomers weren't searched for, and may lie lower. Thresholds of attachment aren't checked against measurements."], "members": [{"member": "e⁻ + MgH(iPr) → Mg(iPr) + H⁻", "ωB97M-V": 2.19, "PBE0-D3(BJ)": 2.09, "r²SCAN-D4": 2.06, "B2GP-PLYP-D3(BJ)": 2.26, "CCSD(T)": 2.19}, {"member": "e⁻ + ZnH(iPr) → Zn(iPr) + H⁻", "ωB97M-V": 2.51, "PBE0-D3(BJ)": 2.5, "r²SCAN-D4": 2.46, "B2GP-PLYP-D3(BJ)": 2.63, "CCSD(T)": 2.55}, {"member": "e⁻ + AlH(iPr) → Al(iPr) + H⁻", "ωB97M-V": 1.12, "PBE0-D3(BJ)": 1.46, "r²SCAN-D4": 1.57, "B2GP-PLYP-D3(BJ)": 1.46, "CCSD(T)": 1.24}, {"member": "e⁻ + PH(iPr) → P(iPr) + H⁻", "ωB97M-V": 2.51, "PBE0-D3(BJ)": 2.56, "r²SCAN-D4": 2.51, "B2GP-PLYP-D3(BJ)": 2.64, "CCSD(T)": 2.48}, {"member": "e⁻ + AsH(iPr) → As(iPr) + H⁻", "ωB97M-V": 2.16, "PBE0-D3(BJ)": 2.27, "r²SCAN-D4": 2.23, "B2GP-PLYP-D3(BJ)": 2.33, "CCSD(T)": 2.17}, {"member": "e⁻ + SeH(iPr) → Se(iPr) + H⁻", "ωB97M-V": 2.42, "PBE0-D3(BJ)": 2.55, "r²SCAN-D4": 2.49, "B2GP-PLYP-D3(BJ)": 2.62, "CCSD(T)": 2.5}, {"member": "e⁻ + TeH(iPr) → Te(iPr) + H⁻", "note": "Te(iPr) keeps 1 imaginary mode, of up to 65i cm⁻¹, which pushing the atoms that way didn't remove.", "ωB97M-V": 1.92, "PBE0-D3(BJ)": 2.06, "r²SCAN-D4": 1.99, "B2GP-PLYP-D3(BJ)": 2.11, "CCSD(T)": 1.99}], "agreement": {"margin": 0.05, "all methods": {"on_each_member's_sign": {"agree": 7, "disagree": 0}, "on_each_pair's_order": {"agree": 16, "disagree": 1, "too_close_to_tell": 4}}, "PBE0-D3(BJ) against ωB97M-V": {"on_each_member's_sign": {"agree": 7, "disagree": 0}, "on_each_pair's_order": {"agree": 16, "disagree": 0, "too_close_to_tell": 5}, "mean_difference": 0.0943, "mean_absolute_difference_as_percent_of_the_mean_size": 5.9, "mean_absolute_difference_in_changes_between_members_as_percent_of_their_mean_size": 30.3}, "r²SCAN-D4 against ωB97M-V": {"on_each_member's_sign": {"agree": 7, "disagree": 0}, "on_each_pair's_order": {"agree": 17, "disagree": 0, "too_close_to_tell": 4}, "mean_difference": 0.0686, "mean_absolute_difference_as_percent_of_the_mean_size": 5.7, "mean_absolute_difference_in_changes_between_members_as_percent_of_their_mean_size": 36.5}, "B2GP-PLYP-D3(BJ) against ωB97M-V": {"on_each_member's_sign": {"agree": 7, "disagree": 0}, "on_each_pair's_order": {"agree": 17, "disagree": 0, "too_close_to_tell": 4}, "mean_difference": 0.174, "mean_absolute_difference_as_percent_of_the_mean_size": 8.2, "mean_absolute_difference_in_changes_between_members_as_percent_of_their_mean_size": 18.4}, "CCSD(T) against ωB97M-V": {"on_each_member's_sign": {"agree": 7, "disagree": 0}, "on_each_pair's_order": {"agree": 17, "disagree": 0, "too_close_to_tell": 4}, "mean_difference": 0.0414, "mean_absolute_difference_as_percent_of_the_mean_size": 2.4, "mean_absolute_difference_in_changes_between_members_as_percent_of_their_mean_size": 11.9}}}, {"quantity": "the threshold at 0 K of dissociative ionisation, in eV", "methods_and_checks": ["A threshold is the least energy that an electron has to bring for the parts at rest, with no barrier or resonance calculated, and a negative one means that the step gives out energy. Single points in PySCF, in a triple-zeta basis with diffuse functions (quadruple zeta for CCSD(T)), on ωB97X-D3(BJ) structures, with a shared spin–orbit shift and, unless the value is vertical, zero-point energy. A member may never have been made. Each ion has the lowest form that any start reached. Other isomers weren't searched for, and may lie lower. The check that follows covers only the members that are marked as within it. On 16 measured thresholds of dissociative ionisation (of halomethanes, three hydrides and three carbonyls), ωB97M-V is off by a mean of 0.25 eV (2.1%), which passes the limit of 3% that was set beforehand, as do its trends."], "members": [{"member": "e⁻ + MgH(iPr) → Mg(iPr)⁺ + H + 2 e⁻", "ωB97M-V": 9.22, "PBE0-D3(BJ)": 9.04, "r²SCAN-D4": 9.13, "B2GP-PLYP-D3(BJ)": 9.03, "CCSD(T)": 9.17}, {"member": "e⁻ + ZnH(iPr) → Zn(iPr)⁺ + H + 2 e⁻", "ωB97M-V": 10.04, "PBE0-D3(BJ)": 9.83, "r²SCAN-D4": 9.97, "B2GP-PLYP-D3(BJ)": 9.84, "CCSD(T)": 10.03}, {"member": "e⁻ + AlH(iPr) → Al(iPr)⁺ + H + 2 e⁻", "ωB97M-V": 9.03, "PBE0-D3(BJ)": 9.1, "r²SCAN-D4": 9.24, "B2GP-PLYP-D3(BJ)": 9.1, "CCSD(T)": 9.29}, {"member": "e⁻ + PH(iPr) → P(iPr)⁺ (rearranged) + H + 2 e⁻", "note": "P(iPr)⁺ has 1 new P–C contact at a bonding distance (2.10 Å). So this value isn't comparable with an intact ion's.", "ωB97M-V": 11.08, "PBE0-D3(BJ)": 11.01, "r²SCAN-D4": 11.09, "B2GP-PLYP-D3(BJ)": 11.12, "CCSD(T)": 11.25}, {"member": "e⁻ + AsH(iPr) → As(iPr)⁺ + H + 2 e⁻", "ωB97M-V": 10.75, "PBE0-D3(BJ)": 10.69, "r²SCAN-D4": 10.8, "B2GP-PLYP-D3(BJ)": 10.76, "CCSD(T)": 10.91}, {"member": "e⁻ + SeH(iPr) → Se(iPr)⁺ + H + 2 e⁻", "ωB97M-V": 11.71, "PBE0-D3(BJ)": 11.59, "r²SCAN-D4": 11.63, "B2GP-PLYP-D3(BJ)": 11.62, "CCSD(T)": 11.78}, {"member": "e⁻ + TeH(iPr) → Te(iPr)⁺ + H + 2 e⁻", "ωB97M-V": 10.79, "PBE0-D3(BJ)": 10.69, "r²SCAN-D4": 10.69, "B2GP-PLYP-D3(BJ)": 10.66, "CCSD(T)": 10.8}], "agreement": {"margin": 0.05, "all methods": {"on_each_member's_sign": {"agree": 7, "disagree": 0}, "on_each_pair's_order": {"agree": 19, "disagree": 1, "too_close_to_tell": 1}}, "PBE0-D3(BJ) against ωB97M-V": {"on_each_member's_sign": {"agree": 7, "disagree": 0}, "on_each_pair's_order": {"agree": 19, "disagree": 1, "too_close_to_tell": 1}, "mean_difference": -0.0957, "mean_absolute_difference_as_percent_of_the_mean_size": 1.1, "mean_absolute_difference_in_changes_between_members_as_percent_of_their_mean_size": 9.0}, "r²SCAN-D4 against ωB97M-V": {"on_each_member's_sign": {"agree": 7, "disagree": 0}, "on_each_pair's_order": {"agree": 19, "disagree": 1, "too_close_to_tell": 1}, "mean_difference": -0.01, "mean_absolute_difference_as_percent_of_the_mean_size": 0.8, "mean_absolute_difference_in_changes_between_members_as_percent_of_their_mean_size": 10.4}, "B2GP-PLYP-D3(BJ) against ωB97M-V": {"on_each_member's_sign": {"agree": 7, "disagree": 0}, "on_each_pair's_order": {"agree": 19, "disagree": 1, "too_close_to_tell": 1}, "mean_difference": -0.07, "mean_absolute_difference_as_percent_of_the_mean_size": 1.0, "mean_absolute_difference_in_changes_between_members_as_percent_of_their_mean_size": 11.3}, "CCSD(T) against ωB97M-V": {"on_each_member's_sign": {"agree": 7, "disagree": 0}, "on_each_pair's_order": {"agree": 19, "disagree": 1, "too_close_to_tell": 1}, "mean_difference": 0.0871, "mean_absolute_difference_as_percent_of_the_mean_size": 1.0, "mean_absolute_difference_in_changes_between_members_as_percent_of_their_mean_size": 11.5}}}, {"quantity": "the threshold at 0 K of dissociative attachment, with the electron on what remains, in eV", "methods_and_checks": ["A threshold is the least energy that an electron has to bring for the parts at rest, with no barrier or resonance calculated, and a negative one means that the step gives out energy. Single points in PySCF, in a triple-zeta basis with diffuse functions (quadruple zeta for CCSD(T)), on ωB97X-D3(BJ) structures, with a shared spin–orbit shift and, unless the value is vertical, zero-point energy. A member may never have been made. Each ion has the lowest form that any start reached. Other isomers weren't searched for, and may lie lower. Thresholds of attachment aren't checked against measurements."], "members": [{"member": "e⁻ + MgH(iPr) → Mg(iPr)⁻ + H", "ωB97M-V": 2.05, "PBE0-D3(BJ)": 1.84, "r²SCAN-D4": 1.95, "B2GP-PLYP-D3(BJ)": 1.95, "CCSD(T)": 1.93}, {"member": "e⁻ + ZnH(iPr) → Zn(iPr)⁻ + H", "ωB97M-V": 2.47, "PBE0-D3(BJ)": 2.36, "r²SCAN-D4": 2.44, "B2GP-PLYP-D3(BJ)": 2.39, "CCSD(T)": 2.43}, {"member": "e⁻ + PH(iPr) → P(iPr)⁻ + H", "ωB97M-V": 2.45, "PBE0-D3(BJ)": 2.43, "r²SCAN-D4": 2.44, "B2GP-PLYP-D3(BJ)": 2.44, "CCSD(T)": 2.41}, {"member": "e⁻ + AsH(iPr) → As(iPr)⁻ + H", "ωB97M-V": 2.06, "PBE0-D3(BJ)": 2.04, "r²SCAN-D4": 2.06, "B2GP-PLYP-D3(BJ)": 2.04, "CCSD(T)": 2.02}, {"member": "e⁻ + SeH(iPr) → Se(iPr)⁻ + H", "ωB97M-V": 1.37, "PBE0-D3(BJ)": 1.35, "r²SCAN-D4": 1.35, "B2GP-PLYP-D3(BJ)": 1.32, "CCSD(T)": 1.33}, {"member": "e⁻ + TeH(iPr) → Te(iPr)⁻ + H", "ωB97M-V": 0.96, "PBE0-D3(BJ)": 0.95, "r²SCAN-D4": 0.95, "B2GP-PLYP-D3(BJ)": 0.92, "CCSD(T)": 0.93}], "agreement": {"margin": 0.05, "all methods": {"on_each_member's_sign": {"agree": 6, "disagree": 0}, "on_each_pair's_order": {"agree": 13, "disagree": 0, "too_close_to_tell": 2}}, "PBE0-D3(BJ) against ωB97M-V": {"on_each_member's_sign": {"agree": 6, "disagree": 0}, "on_each_pair's_order": {"agree": 13, "disagree": 0, "too_close_to_tell": 2}, "mean_difference": -0.065, "mean_absolute_difference_as_percent_of_the_mean_size": 3.4, "mean_absolute_difference_in_changes_between_members_as_percent_of_their_mean_size": 11.8}, "r²SCAN-D4 against ωB97M-V": {"on_each_member's_sign": {"agree": 6, "disagree": 0}, "on_each_pair's_order": {"agree": 13, "disagree": 0, "too_close_to_tell": 2}, "mean_difference": -0.0283, "mean_absolute_difference_as_percent_of_the_mean_size": 1.5, "mean_absolute_difference_in_changes_between_members_as_percent_of_their_mean_size": 5.3}, "B2GP-PLYP-D3(BJ) against ωB97M-V": {"on_each_member's_sign": {"agree": 6, "disagree": 0}, "on_each_pair's_order": {"agree": 13, "disagree": 0, "too_close_to_tell": 2}, "mean_difference": -0.05, "mean_absolute_difference_as_percent_of_the_mean_size": 2.6, "mean_absolute_difference_in_changes_between_members_as_percent_of_their_mean_size": 5.9}, "CCSD(T) against ωB97M-V": {"on_each_member's_sign": {"agree": 6, "disagree": 0}, "on_each_pair's_order": {"agree": 13, "disagree": 0, "too_close_to_tell": 2}, "mean_difference": -0.0517, "mean_absolute_difference_as_percent_of_the_mean_size": 2.7, "mean_absolute_difference_in_changes_between_members_as_percent_of_their_mean_size": 4.2}}}]}